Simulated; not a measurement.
{"formula": "Sr2Al2O5", "space_group": "Ima2", "property": "point defect", "of": {"defect": "Al vacancy", "site": ["Al", "4a", 0, 0, 0.4963]}, "method": {"name": "r²SCAN supercell at one k-point, searched from several starting structures in PBEsol, corrected for its size, and set against HSE06's band edges", "program": "VASP 6.6.1, with our DFT code for the band edges and the permittivity, and pydefect 0.10.1 for the correction", "known_error": "This sort of defect wasn't checked systematically, but donors' levels deeper than 0.1 eV were 0.4 eV from measured ones on average, and anion vacancies' 0.6 eV; formation energies were 0.5 eV off for Schottky and Frenkel pairs, nearly all in halides, and a like calculation of neutral oxygen vacancies was 0.8 eV off."}, "notes": ["Only the nearest neighbours are listed, so longer bonds may be left out.", "The remaining notes are on the crystal's structure and ground state.", "The gap in r²SCAN is typically 20 to 30% too narrow, by our tests."], "caution": "Some of these results are doubtful; see the notes after them.", "values": {"stable_charges": null, "transition_levels": null, "formation_energy_with_fermi_level_at_valence_band_top_eV": null, "formation_energy_with_fermi_level_in_mid_gap_eV": null}, "structure": {"cell": {"a": 14.867, "b": 5.547, "c": 5.423}, "sites": [["Sr", "8c", 0.1116, 0.0122, 0], ["Al", "4a", 0, 0, 0.4963], ["Al", "4b", 0.25, 0.572, 0.0237], ["O", "4b", 0.25, 0.6739, 0.33], ["O", "8c", 0.0072, 0.7478, 0.2474], ["O", "8c", 0.1414, 0.0489, 0.4858]], "relaxed_in": "r²SCAN", "starting_structure": "a calculated one from the Alexandria database"}, "ground_state": {"method": "r²SCAN", "program": "our DFT code", "energy_above_hull_meV_per_atom": 52, "magnetic_order": "none"}, "notes_on_the_results": {"notes": ["Charges from +1 to −3 were calculated, in a supercell of 90 atoms whose images lie 11.4 Å apart. There, at one mean-value k-point, away from Γ, VASP relaxed 41 defect structures with PBEsol, and then, with r²SCAN, the best at each charge that the defect held. A relaxation stops, often at its first step in the second functional, once it is predicted to gain under 4 meV more in the first or 8 meV in the second, and that gain is counted. One that runs out of steps may have up to 50 meV left. The size correction (after Kumagai and Oba) uses a static permittivity of 11 to 21 by axis. Of two sites it is on the one that is lowest at a charge of −3, by 1.49 eV in PBEsol. Its other charges were started only there, and on another site its levels may differ.", "The band edges are HSE06's, by our DFT code, 4.6 eV apart. Aligned by the mean electrostatic potential, HSE06's valence-band top lies 0.83 eV below r²SCAN's, and its conduction-band bottom 0.19 eV above r²SCAN's, whose gap is 3.55 eV with the supercell's settings. Unless it is said below, a deep level stays put while those edges move, so its depth changes by that edge's shift.", "The defect's levels aren't settled, since at a charge of +1, 0 and −1 the whole cell rearranged. Started from the same rearrangement, the perfect supercell gains nothing that matters in PBEsol, so the rearrangement is the defect's own, and reaches too far for this cell.", "The study goes on without counting those runs of the defect, so none of the numbers below is settled. That leaves no calculated state at a charge of +1, 0 and −1, though one there may be stable. It may lie far lower, so any formation energy below may be far too high, and any charge beyond those that were calculated is a guess. As the Fermi level rises through the gap, the defect's charge goes from 0 to −1, then −2, then −3. (0/−1) isn't settled: at a charge of 0, a state that holds its hole may be missing. (−1/−2) isn't settled: at a charge of −1, a state that holds its hole may be missing. (−2/−3) lies 2.21 eV above the valence-band top and 2.36 eV below the conduction-band bottom: its hole traps itself on a pair of O that were 2.61 Å apart. That comes from the closed shell's own orbital, counted from the band edge, which avoids the self-interaction that spreads such a carrier. This level moves with that edge, so HSE06's shift is no part of its depth. It isn't known whether the defect can turn positive.", "At a charge of −3, one O atom nearby moves 1.2 Å away from the site, and then has 1 Al at 1.69 Å and 1 Sr at 2.31 Å, while 3 other O atoms move 0.7 to 1.1 Å away from the site. At a charge of −2 the defect has the trapped hole. It is shared by two O, which close from 2.61 to 2.30 Å and hold 45% and 42% of its orbital. Farther out, two O at 4.92 to 5.93 Å move most, by 0.61 to 0.76 Å.", "Formation energy, not settled: −0.66 eV with the Fermi level in mid-gap (3.64 eV or less at the valence-band top and −7.51 eV at the conduction-band bottom), under the conditions of growth that favour the defect most, with a chemical potential, counted from the element at 0 K, of −7.05 eV for Al, in equilibrium with O₂ gas at 1000 K and 1 bar, solid Sr₃Al₄O₉ (structure by analogy) and solid Sr₁₀Al₆O₁₉ from the Materials Project. Under the conditions that favour it least, it costs 6.15 eV more. Where the energy is below zero, the defect would form until it had moved the Fermi level. These energies put the crystal 52 meV per atom above its competing phases of other formulas, so it is taken as level with them, which narrows the chemical potentials' range or fixes them.", "At a charge of −2 the defect can capture an electron from the conduction-band bottom, which frees 2.36 eV. Its luminescence isn't settled, since its levels aren't, so these numbers are only for information. The atoms then move, by 6.1 amu^½ Å in mass-weighted distance, and give 1.27 eV to phonons, so the emission peaks at 1.09 eV. Of that relaxation, 0.29 eV is the correction for the cell's size, mostly for the ions' polarisation beyond it. The motion and its forces are only those within the cell. By the forces that set off that motion, the phonons' mean energy is 63 meV, and so the Huang–Rhys factor is 20. That makes the band 0.67 eV wide at half its height in the cold, and 0.73 eV at 300 K. The two states' parabolas cross 0.23 eV up, which is the classical barrier to capture without light. Any error in HSE06's gap passes into these energies.", "At a charge of +1, 0 and −1 at least one starting structure didn't settle, or rearranged the whole cell, and is left out. At a charge of −1 or above, the vacancy's holes can bond the anions around it in many ways. So further starting structures brought those anions together, or moved one towards the empty site. The most promising new structures, if any, were also relaxed in r²SCAN, and count where it finds them clearly lower. A still lower one isn't ruled out.", "These further numbers aren't settled. States at a charge of +1, 0 and −1 aren't counted, since the whole cell rearranged. If they are counted, then by r²SCAN's own states, at +1, 0, −1 and −3, without the trapped one, (+1/0) lies 1.04 eV above the valence-band top, (0/−3) lies 1.25 eV above the valence-band top, the metastable (0/−1) lies 1.56 eV above the valence-band top and the uncounted state at a charge of −1 misses being stable by 0.32 eV."]}, "run_times": {"this_property": ["Our DFT code, r²SCAN single point (18 atoms, 36 k-points): 7 s on 4 vCPUs (AMD EPYC 9R45).", "Our DFT code, HSE06 single point (18 atoms, 32 k-points): 43 s on 16 vCPUs (Intel Xeon).", "Our DFT code, r²SCAN single point with band energies (18 atoms, 128 k-points, bands at 4 k-points): 37 s on 4 vCPUs (Intel Xeon Platinum 8259CL).", "Our DFT code, r²SCAN DFPT Γ-point phonons, permittivity and Born charges with their ground state (18 atoms, 36 k-points, further k-points of its own for the field's response): 77 s on 4 vCPUs (AMD EPYC).", "pydefect, finite-size charge corrections, 52 runs: 2 to 4 s each on 4 vCPUs, summing to 2.1 min.", "Its runs, timed or not, include those on the perfect crystal, and any on an element, but not those behind its hull of competing phases."]}}